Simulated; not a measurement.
{"formula": "Ca3YPd8", "space_group": "R3m", "property": "orbital make-up of the electronic states", "method": {"name": "r²SCAN, with Löwdin's projections of the states", "program": "our DFT code", "known_error": "In our tests on 61 crystals, our DFT code and VASP agreed within 0.05 eV on a centre and 1 point on a share nine times in ten, but another choice of orbitals often changes a share by 10 to 60% of itself, and typically moves a centre by 0.1 eV, or by 0.3 for an early metal's d and 0.7 for a metal's p."}, "notes": ["Our DFT code projects the states on free atoms' orbitals, made orthogonal by Löwdin's method, and our own script averages over energy, so counts and shares are approximate.", "A shell's centre is the mean energy of the middle 80% of its filled states, over all its element's atoms, and its marks are the means around their 10% and 90% points. Its count includes its share of the bonds, so a formally empty shell has one too.", "Energies are from the Fermi level, and states are counted down to −12 eV, or −17 for Y 4d. A shell may have gaps between its marks, so its centre is a mean and needn't be a level. Weight in a distant band can pull a mark far out, and the centre too.", "Densities of states are of both spins, and are converged to about 5%, except beside narrow peaks and in dips. Those at the Fermi level are averaged over about 0.1 eV, so beside a steep edge they take in its tail.", "The rest of the states lies in shells that aren't named, such as most elements' outer s, or in no orbital, as between the atoms. Most metals' empty p shells aren't projected on, so their neighbours' counts and shares take in part of that weight.", "The empty d shell of Ca is projected on for the shares, and not for the counts.", "The d shells of Ca and Y are wide enough to take in part of the neighbours' states, so their weight in the filled states and at the Fermi level can be too high."], "structure": {"cell": {"a": 5.422, "c": 26.547}, "sites": [["Ca", "3a", 0, 0, 0], ["Ca", "3a", 0, 0, 0.1236], ["Ca", "3a", 0, 0, 0.4956], ["Y", "3a", 0, 0, 0.6222], ["Pd", "3a", 0, 0, 0.3103], ["Pd", "3a", 0, 0, 0.8103], ["Pd", "9b", 0.1658, 0.8342, 0.8947], ["Pd", "9b", 0.1676, 0.8324, 0.3925]], "relaxed_in": "r²SCAN", "starting_structure": "a calculated one from the Alexandria database"}, "values": {"filled_shells": {"Y 4d": {"electrons_per_atom": 1.9, "centre_eV": -2.74, "lower_mark_eV": -4.4, "upper_mark_eV": -0.5}, "Pd 4d": {"electrons_per_atom": 9.5, "centre_eV": -2.89, "lower_mark_eV": -4.4, "upper_mark_eV": -1.3}}, "states_at_the_fermi_level_per_eV_per_atom": 0.68, "mean_states_per_eV_per_atom_in_ranges_from_the_fermi_level": {"−1.5 to 0 eV": 0.68, "−0.3 to 0 eV": 0.62, "0 to 0.3 eV": 0.5, "0 to 1.5 eV": 0.45}, "shares_at_the_fermi_level_percent": {"Pd 4d": 47, "Y 4d": 11, "Ca 3d": 10, "the rest": 32}, "states_at_the_fermi_level_per_eV_per_atom_of_its_element": {"Ca 3d": 0.28, "Y 4d": 0.85, "Pd 4d": 0.48}}, "ground_state": {"method": "r²SCAN", "program": "our DFT code", "energy_above_hull_meV_per_atom": 29, "magnetic_order": "none"}, "notes_on_the_results": {"notes": ["Within 1.5 eV of the Fermi level the density of states, per eV and atom and averaged over about 0.1 eV, is highest (1.34) at −1.40 eV. Within 1.5 eV of the Fermi level it is lowest (0.28) at +0.40 eV."]}, "run_times": {"this_property": ["Our DFT code, r²SCAN single point with density of states, 2 runs (12 atoms, 8×8×8 k-mesh, 14×14×14 k-mesh for the density of states): 48 to 74 s each on 16 vCPUs (AMD EPYC).", "Of these, the runs added for the analysis of the shells (methods run: r²SCAN) used 20 vCPU-minutes.", "Of these, the runs added for the analysis of the Fermi level (methods run: r²SCAN) used 13 vCPU-minutes.", "A calculation may also rest on runs that weren't added for it."]}}